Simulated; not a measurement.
{"formula": "BiNiO(AsO4)", "space_group": "P-1", "property": "surface energy and band edges", "of": {"face": "(0 0 1)", "termination": "half a plane of BiO, with half a plane of BiO at 0.49 Å and O at 1.46 Å beneath it as cut"}, "method": {"name": "r²SCAN+U (U = 2.4 eV on Ni) on a slab, with HSE06 for the band edges that are marked so", "program": "dft", "known_error": "Magnets with a gap are untested, and on ten faces of other crystals ionisation energies were on average 0.8 eV too low in r²SCAN and 0.4 eV off in HSE06, and up to 1.7 and 1.1 too low. No slab in those tests had a U."}, "notes": ["The slab was started in the crystal's magnetic order, and no other was tried at the face.", "The band edges are the crystal's own, and leave out the face's states in the gap.", "The moments are sizes, for each element's outermost atoms, however deep those lie. Each is within a sphere whose radius is about 0.4 of its atom's shortest bond, so a change in that bond at the face changes the value by that alone.", "The cut isn't flat, but goes round some atoms.", "The cut breaks 8.5 Bi–O (2.32 to 2.42 Å) and 5.7 Ni–O (2.05 to 2.12 Å) bonds per nm², for the two new faces together.", "With a U, the d or f electrons at a face may have several states, and no other was sought.", "The slab is bare and stoichiometric. A learned potential (PET-OMat) chose its cut and starting positions, from which r²SCAN+U relaxed it, with its middle held. A reconstruction may have been missed.", "The remaining notes are on the crystal's structure and ground state.", "In our tests on oxides of divalent Mn or Ni, the gap in r²SCAN with a U was mostly too narrow, by up to 1.8 eV.", "With spin–orbit coupling a gap in r²SCAN+U is usually too narrow, so it needn't be nearer the real one than the gap without.", "r²SCAN+U can choose the wrong magnetic order, or give one to a crystal that really has none."], "caution": "The crystal's structure or ground state is in some doubt; see the notes after the results.", "structure": {"cell": {"a": 5.248, "b": 6.73, "c": 6.843, "alpha": 111.32, "beta": 107.17, "gamma": 95.77}, "sites": [["Bi", "2i", 0.0949, 0.2656, 0.0346], ["Ni", "2i", 0.3323, 0.8647, 0.7379], ["As", "2i", 0.3419, 0.3126, 0.6108], ["O", "2i", 0.0825, 0.2754, 0.3745], ["O", "2i", 0.2326, 0.1516, 0.7256], ["O", "2i", 0.2691, -0.0013, 0.0474], ["O", "2i", 0.3676, 0.7385, 0.4299], ["O", "2i", 0.416, 0.5817, 0.7966]], "relaxed_in": "r²SCAN+U (U = 2.4 eV on Ni)", "starting_structure": "a measured one from the Crystallography Open Database", "slab": {"atoms": 96, "thickness_A": 17.9, "surface_cell": {"a": 8.11, "b": 8.94, "gamma": 75.8}}}, "values": {"surface_energy_J_per_m2": 0.72, "ionisation_energy_eV": 5.65, "electron_affinity_eV": 2.06, "ionisation_energy_hse06_eV": 6.09, "electron_affinity_hse06_eV": 1.69, "gap_at_face_eV": 3.21, "empty_surface_states_below_conduction_bottom_eV": 0.38, "tensile_surface_stress_averaged_over_directions_N_per_m": 1.1, "outer_atoms_move_out_from_slab_middle_A": {"Bi": -0.61, "O": -0.27}, "moment_within_spheres_of_topmost_atoms_μB": {"Ni": 1.68}, "their_moment_within_spheres_in_the_crystal_μB": {"Ni": 1.71}}, "ground_state": {"method": "r²SCAN+U", "program": "dft", "energy_above_hull_meV_per_atom": 0, "magnetic_order": "antiferromagnetic"}, "notes_on_the_results": {"notes": ["The values leave out spin–orbit coupling, which takes the crystal's gap from 3.60 to 3.37 eV, and can move both band edges.", "The remaining notes are on the crystal's structure and ground state.", "The ground state's band edges weren't searched for again with spin–orbit coupling, so its gap with that may be too wide."]}, "run_times": {"this_property": ["The learned potential PET-OMat, first guess at the structure, which DFT may not use (32 atoms): 12 s on 4 vCPUs (AMD EPYC).", "The learned potential PET-OMat, screening and relaxations of candidate slabs, 5 runs: from 8 s (at most 96 atoms) to 10 min (at most 96 atoms, 11 faces) on 16 vCPUs, summing to 23 min.", "r²SCAN+U relaxation in a fixed cell (96 atoms, 6 k-points, spin-polarised, cell with vacuum, 6 steps): 7 s on one H100 GPU.", "r²SCAN+U relaxation in a fixed cell, 4 runs (spin-polarised, cell with vacuum): from 90 s (64 atoms, 4 k-points, 6 steps) to 6.8 min (128 atoms, 4 k-points, 6 steps) on 16 vCPUs (AMD EPYC), summing to 17 min.", "r²SCAN+U relaxation in a fixed cell (192 atoms, 4 k-points, spin-polarised, cell with vacuum, 8 steps): 9.4 min on 32 vCPUs (AMD EPYC).", "r²SCAN+U single point, 11 runs (spin-polarised): from 19 s (32 atoms, 45 k-points) to 6.3 min (192 atoms, 4 k-points, cell with vacuum) on 16 vCPUs (AMD EPYC), summing to 22 min.", "r²SCAN+U single point (32 atoms, 30 k-points, spin-polarised): 32 s on 4 vCPUs (AMD EPYC 9R45).", "r²SCAN+U single point with band energies, 5 runs (spin-polarised): from 15 s (32 atoms, 18 k-points, bands at 1 k-point) to 17 min (192 atoms, 4 k-points, bands at 14 k-points, cell with vacuum) on 16 vCPUs (AMD EPYC), summing to 28 min.", "HSE06 single point with band energies (32 atoms, 18 k-points, bands at 4 k-points, spin-polarised): 2.3 min on 16 vCPUs (AMD EPYC).", "HSE06 single point, 3 runs (spin-polarised, cell with vacuum): from 78 min (96 atoms, 2 k-points) to 7.8 h (128 atoms, 2 k-points) on 32 vCPUs, summing to 11 h.", "Together these used 367 vCPU-hours and 7 s of an H100.", "These runs were for 3 cuts of its faces together."]}}